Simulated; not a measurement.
{"formula": "C14H16N2O2", "space_group": "P2_1", "property": "electric field gradients and quadrupole couplings", "method": {"name": "r²SCAN+rVV10", "program": "dft", "known_error": "In our tests on 74 crystals, 83 quadrupole couplings of various elements lay typically 10% from the measured ones, and within 25% four times in five, though small ones can be far off."}, "notes": ["The gradients are for atoms at rest. Vzz is the tensor's principal value of largest size. A coupling is the size of eQVzz/h, for the isotope's tabulated quadrupole moment Q (Stone, IAEA, INDC(NDS)-0833, 2021). A site's number counts its element's sites in the structure's order.", "Our tests had no ²H, and no ¹⁴N in a molecule. Where water or a CH₃, NH₃ or NH₄ group turns, a measured coupling is an average, and can be far smaller.", "The remaining notes are on the crystal's structure and ground state.", "In a crystal of molecules, the gap in r²SCAN+rVV10 was typically 35 to 45% narrower than by G₀W₀ in our tests."], "caution": "Some of these results are doubtful; see the notes after them.", "values": {"sites": {"C1": {"Vzz_1e21_V_per_m2": 2.73, "asymmetry": 0.21}, "C2": {"Vzz_1e21_V_per_m2": 1.92, "asymmetry": 0.7}, "C3": {"Vzz_1e21_V_per_m2": 1.43, "asymmetry": 0.76}, "C4": {"Vzz_1e21_V_per_m2": 2.86, "asymmetry": 0.3}, "C5": {"Vzz_1e21_V_per_m2": 2.69, "asymmetry": 0.14}, "C6": {"Vzz_1e21_V_per_m2": 2.94, "asymmetry": 0.94}, "C7": {"Vzz_1e21_V_per_m2": 0.77, "asymmetry": 0.82}, "C8": {"Vzz_1e21_V_per_m2": 2.54, "asymmetry": 0.59}, "C9": {"Vzz_1e21_V_per_m2": -3.63, "asymmetry": 0.99}, "C10": {"Vzz_1e21_V_per_m2": -2.36, "asymmetry": 0.91}, "C11": {"Vzz_1e21_V_per_m2": 3.29, "asymmetry": 0.06}, "C12": {"Vzz_1e21_V_per_m2": 2.47, "asymmetry": 0.35}, "C13": {"Vzz_1e21_V_per_m2": 5.08, "asymmetry": 0.17}, "C14": {"Vzz_1e21_V_per_m2": 0.75, "asymmetry": 0.39}, "H1": {"Vzz_1e21_V_per_m2": 2.75, "asymmetry": 0.02, "isotope": "2H", "quadrupole_coupling_size_MHz": 0.19, "highest_NQR_line_MHz": 0.143}, "H2": {"Vzz_1e21_V_per_m2": 2.87, "asymmetry": 0.07, "isotope": "2H", "quadrupole_coupling_size_MHz": 0.198, "highest_NQR_line_MHz": 0.152}, "H3": {"Vzz_1e21_V_per_m2": 2.54, "asymmetry": 0.04, "isotope": "2H", "quadrupole_coupling_size_MHz": 0.176, "highest_NQR_line_MHz": 0.134}, "H4": {"Vzz_1e21_V_per_m2": 2.74, "asymmetry": 0.02, "isotope": "2H", "quadrupole_coupling_size_MHz": 0.19, "highest_NQR_line_MHz": 0.143}, "H5": {"Vzz_1e21_V_per_m2": 2.88, "asymmetry": 0.07, "isotope": "2H", "quadrupole_coupling_size_MHz": 0.199, "highest_NQR_line_MHz": 0.153}, "H6": {"Vzz_1e21_V_per_m2": 2.74, "asymmetry": 0.08, "isotope": "2H", "quadrupole_coupling_size_MHz": 0.189, "highest_NQR_line_MHz": 0.145}, "H7": {"Vzz_1e21_V_per_m2": 2.79, "asymmetry": 0.01, "isotope": "2H", "quadrupole_coupling_size_MHz": 0.193, "highest_NQR_line_MHz": 0.145}, "H8": {"Vzz_1e21_V_per_m2": 2.63, "asymmetry": 0.05, "isotope": "2H", "quadrupole_coupling_size_MHz": 0.182, "highest_NQR_line_MHz": 0.139}, "H9": {"Vzz_1e21_V_per_m2": 2.69, "asymmetry": 0.01, "isotope": "2H", "quadrupole_coupling_size_MHz": 0.186, "highest_NQR_line_MHz": 0.14}, "H10": {"Vzz_1e21_V_per_m2": 2.74, "asymmetry": 0.03, "isotope": "2H", "quadrupole_coupling_size_MHz": 0.189, "highest_NQR_line_MHz": 0.143}, "H11": {"Vzz_1e21_V_per_m2": 2.56, "asymmetry": 0.04, "isotope": "2H", "quadrupole_coupling_size_MHz": 0.177, "highest_NQR_line_MHz": 0.135}, "H12": {"Vzz_1e21_V_per_m2": 2.69, "asymmetry": 0.06, "isotope": "2H", "quadrupole_coupling_size_MHz": 0.186, "highest_NQR_line_MHz": 0.142}, "H13": {"Vzz_1e21_V_per_m2": 2.72, "asymmetry": 0.08, "isotope": "2H", "quadrupole_coupling_size_MHz": 0.188, "highest_NQR_line_MHz": 0.145}, "H14": {"Vzz_1e21_V_per_m2": 2.81, "asymmetry": 0.03, "isotope": "2H", "quadrupole_coupling_size_MHz": 0.194, "highest_NQR_line_MHz": 0.147}, "H15": {"Vzz_1e21_V_per_m2": 2.79, "asymmetry": 0.02, "isotope": "2H", "quadrupole_coupling_size_MHz": 0.193, "highest_NQR_line_MHz": 0.146}, "H16": {"Vzz_1e21_V_per_m2": 2.9, "asymmetry": 0.06, "isotope": "2H", "quadrupole_coupling_size_MHz": 0.2, "highest_NQR_line_MHz": 0.153}, "O1": {"Vzz_1e21_V_per_m2": -14.8, "asymmetry": 0.03, "isotope": "17O", "quadrupole_coupling_size_MHz": 9.19, "highest_NQR_line_MHz": 2.76}, "O2": {"Vzz_1e21_V_per_m2": 15.1, "asymmetry": 0.36, "isotope": "17O", "quadrupole_coupling_size_MHz": 9.32, "highest_NQR_line_MHz": 2.73}, "N1": {"Vzz_1e21_V_per_m2": -9.11, "asymmetry": 0.12, "Vzz_axis": "at 84° to its shortest bond (to C)", "isotope": "14N", "quadrupole_coupling_size_MHz": 4.5, "highest_NQR_line_MHz": 3.51}, "N2": {"Vzz_1e21_V_per_m2": -6.27, "asymmetry": 0.76, "Vzz_axis": "at 54° to its shortest bond (to C)", "isotope": "14N", "quadrupole_coupling_size_MHz": 3.1, "highest_NQR_line_MHz": 2.91}}}, "structure": {"cell": {"a": 5.934, "b": 8.93, "c": 11.38, "beta": 93.35}, "sites": [["C", "2a", 0.0226, 0, 0.3778], ["C", "2a", 0.0355, 0.3588, 0.6654], ["C", "2a", 0.0705, 0.3589, 0.2338], ["C", "2a", 0.1148, 0.7762, 0.2544], ["C", "2a", 0.1209, 0.5786, 0.5519], ["C", "2a", 0.1519, 0.0707, 0.7214], ["C", "2a", 0.1747, 0.9095, 0.7571], ["C", "2a", 0.1938, 0.5053, 0.204], ["C", "2a", 0.1988, 0.5263, 0.0716], ["C", "2a", 0.2406, 0.2928, 0.6366], ["C", "2a", 0.3226, 0.5134, 0.5219], ["C", "2a", 0.3807, 0.3717, 0.5635], ["C", "2a", 0.3793, 0.4452, 0.9026], ["C", "2a", 0.4683, 0.0697, 0.1342], ["H", "2a", 0.0898, 0.2715, 0.1685], ["H", "2a", 0.0728, 0.6887, 0.5191], ["H", "2a", 0.0942, 0.8189, 0.1635], ["H", "2a", 0.14, 0.3194, 0.3192], ["H", "2a", 0.1826, 0.0489, 0.3564], ["H", "2a", 0.2098, 0.4579, 0.8623], ["H", "2a", 0.2671, 0.8445, 0.6946], ["H", "2a", 0.2928, 0.7893, 0.2831], ["H", "2a", 0.2689, 0.9042, 0.8427], ["H", "2a", 0.2966, 0.0562, 0.0959], ["H", "2a", 0.3668, 0.5097, 0.2426], ["H", "2a", 0.4344, 0.5702, 0.4641], ["H", "2a", 0.4439, 0.3344, 0.8821], ["H", "2a", 0.4678, 0.6781, 0.8929], ["H", "2a", 0.4654, 0.0698, 0.2302], ["H", "2a", 0.4642, 0.8194, 0.4615], ["O", "2a", 0.0679, 0.6034, 0.0125], ["O", "2a", 0.3644, 0.4444, 0.0296], ["N", "2a", 0.0573, 0.6185, 0.2561], ["N", "2a", 0.3064, 0.1493, 0.6739]], "relaxed_in": "r²SCAN+rVV10", "starting_structure": "a measured one from the Crystallography Open Database"}, "ground_state": {"method": "r²SCAN+rVV10", "program": "dft", "energy_above_hull_meV_per_atom": 166, "magnetic_order": "none"}, "notes_on_the_results": {"notes": ["By Löwdin's projections, N1's p orbital along the axis of Vzz holds 1.59 electrons, and the two across it 1.17 each on average; N2's p orbital along the axis of Vzz holds 1.57 electrons, and the two across it 1.22 each on average. These counts move charge from anions to cations, so they compare only between sites with like neighbours, and to about 0.03 electron. In our tests such counts followed large changes of a gradient, but not always those of about 10%.", "Where the asymmetry is near 1, Vzz's sign and axis say little.", "The remaining notes are on the crystal's structure and ground state.", "Its volume ends 6% smaller than in the measured structure from which it began. The calculation leaves out thermal and zero-point expansion."]}, "run_times": {"this_property": ["r²SCAN+rVV10 single point with electric field gradients (68 atoms, 72 k-points): 43 s on 16 vCPUs (Intel Xeon).", "r²SCAN+rVV10 single point (68 atoms, 72 k-points): 85 s on 16 vCPUs (Intel Xeon).", "Together these used 34 vCPU-minutes."]}}